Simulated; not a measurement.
{"formula": "C13H14BrNO", "space_group": "P2_1", "property": "orbital make-up of the electronic states", "method": {"name": "r²SCAN+rVV10, with Löwdin's projections of the states", "program": "our DFT code", "known_error": "In our tests on 61 crystals, our DFT code and VASP agreed within 0.05 eV on a centre and 1 point on a share nine times in ten, but another choice of orbitals often changes a share by 10 to 60% of itself, and typically moves a centre by 0.1 eV, or by 0.3 for an early metal's d and 0.7 for a metal's p."}, "notes": ["Our DFT code projects the states on free atoms' orbitals, made orthogonal by Löwdin's method, and our own script averages over energy, so counts and shares are approximate.", "A shell's centre is the mean energy of the middle 80% of its filled states, over all its element's atoms, and its marks are the means around their 10% and 90% points. Its count includes its share of the bonds, so a formally empty shell has one too.", "Energies are from the valence-band top, and states are counted down to −12 eV. A shell may have gaps between its marks, so its centre is a mean and needn't be a level. Weight in a distant band can pull a mark far out, and the centre too.", "The shares of the highest filled and the lowest empty state are means over any states that are degenerate with them. Those within 0.3 eV can differ, since a flatter band nearby can outweigh that state.", "The rest of the states lies in shells that aren't named, such as most elements' outer s, or in no orbital, as between the atoms.", "These states are calculated without spin–orbit coupling, which would split Br 4p.", "The remaining notes are on the crystal's structure and ground state.", "In a crystal of molecules, the gap in r²SCAN+rVV10 was typically 35 to 45% narrower than by G₀W₀ in our tests."], "caution": "Some of these results are doubtful; see the notes after them.", "structure": {"cell": {"a": 8.164, "b": 6.92, "c": 10.539, "beta": 102.47}, "sites": [["C", "2a", 0.0285, -0.0007, 0.1876], ["C", "2a", 0.0693, 0.4821, 0.0413], ["C", "2a", 0.0939, 0.9924, 0.942], ["C", "2a", 0.1077, 0.4863, 0.9182], ["C", "2a", 0.1102, 0.5, 0.6157], ["C", "2a", 0.1922, 0.0262, 0.393], ["C", "2a", 0.1932, 0.0102, 0.1697], ["C", "2a", 0.2288, 0.0076, 0.0474], ["C", "2a", 0.2887, 0.4807, 0.9101], ["C", "2a", 0.3123, 0.0308, 0.2988], ["C", "2a", 0.4051, 0.2255, 0.3127], ["C", "2a", 0.4368, 0.869, 0.3355], ["C", "2a", 0.4528, 0.7137, 0.2653], ["H", "2a", 0.0617, 0.5298, 0.513], ["H", "2a", 0.171, 0.47, 0.1257], ["H", "2a", 0.1682, 0.3572, 0.6259], ["H", "2a", 0.2024, 0.6099, 0.6559], ["H", "2a", 0.3133, 0.3783, 0.838], ["H", "2a", 0.3179, 0.3459, 0.3101], ["H", "2a", 0.3656, 0.4393, 1.0043], ["H", "2a", 0.3565, 0.0175, 0.0342], ["H", "2a", 0.331, 0.6232, 0.8851], ["H", "2a", 0.3737, 0.6916, 0.1697], ["H", "2a", 0.4972, 0.2312, 0.4045], ["H", "2a", 0.4712, 0.2436, 0.2338], ["H", "2a", 0.452, 0.1071, 0.6972], ["H", "2a", 0.5197, 0.8883, 0.4303], ["O", "2a", 0.2331, 0.0377, 0.5113], ["N", "2a", 0.0316, 0.0076, 0.3217], ["Br", "2a", 0.1326, 0.9899, 0.7704]], "relaxed_in": "r²SCAN+rVV10", "starting_structure": "a measured one from the Crystallography Open Database"}, "values": {"filled_shells": {"C 2p": {"electrons_per_atom": 2.8, "centre_eV": -5.23, "lower_mark_eV": -9.2, "upper_mark_eV": -1.6}, "H 1s": {"electrons_per_atom": 0.7, "centre_eV": -5.72, "lower_mark_eV": -9.9, "upper_mark_eV": -3.5}, "O 2p": {"electrons_per_atom": 4.6, "centre_eV": -3.68, "lower_mark_eV": -7.0, "upper_mark_eV": -1.0}, "N 2p": {"electrons_per_atom": 3.2, "centre_eV": -5.65, "lower_mark_eV": -10.2, "upper_mark_eV": -0.6}, "Br 4p": {"electrons_per_atom": 5.0, "centre_eV": -2.78, "lower_mark_eV": -5.9, "upper_mark_eV": -1.6}}, "shares_within_0.3_eV_of_the_valence_band_top_percent": {"C 2p": 54, "N 2p": 20, "Br 4p": 11, "O 2p": 10, "H 1s": 4, "the rest": 1}, "shares_within_0.3_eV_of_the_conduction_band_bottom_percent": {"C 2p": 80, "O 2p": 6, "H 1s": 3, "Br 4p": 1, "N 2p": 1, "the rest": 9}, "shares_of_the_highest_filled_state_percent": {"C 2p": 55, "N 2p": 23, "O 2p": 12, "Br 4p": 6, "H 1s": 4, "the rest": 1}, "shares_of_the_lowest_empty_state_percent": {"C 2p": 76, "O 2p": 9, "H 1s": 5, "Br 4p": 1, "the rest": 9}}, "ground_state": {"method": "r²SCAN+rVV10", "program": "our DFT code", "energy_above_hull_meV_per_atom": 210, "magnetic_order": "none"}, "notes_on_the_results": {"notes": ["What a shell has below the lowest energy that is counted, as in the 2s bands of N, O and F, is left out, so its count can be short. That limit may run through a band here, so the marks and centres of N 2p may depend on it.", "The remaining notes are on the crystal's structure and ground state.", "Its volume ends 8% smaller than in the measured structure from which it began. The calculation leaves out thermal and zero-point expansion."]}, "run_times": {"this_property": ["Our DFT code, r²SCAN+rVV10 single point with density of states (60 atoms, 48 k-points, 336-point k-mesh for the density of states): 2.9 min on 16 vCPUs (AMD EPYC)."]}}